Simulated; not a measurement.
{"film": "amorphous In–Zn oxide (In:Zn = 2:1)", "defect": "one H in an oxygen vacancy", "series": "Single H atoms in oxygen vacancies in amorphous In–Zn oxide (In:Zn = 2:1), from site to site", "method": "Plane-wave PAW DFT in our DFT code, at the one k-point (¼, ¼, ¼) and at the film's own fixed lattice. r²SCAN found the structures, with the middle of a smooth cutoff at 330 eV in the searches and then at 540 eV. HSE06, DD-PBE0 and HISS are single points at those structures, at 510 eV. DD-PBE0 has 1/ε∞ = 0.246 of exact exchange, by the film's calculated ε∞, and HISS is a double range-separated hybrid. An even number of electrons was relaxed without spin, and then tested for a lower magnetic state in r²SCAN, but in the hybrids only at saddles with a narrow gap. \"HSE06, relaxed\" is no single point, but has each structure converged again in HSE06. At each charge DFT relaxed starting structures about the site, and for a full shell that stayed there a learned potential proposed more. The lowest form at the site was taken, which needn't be the lowest in the cell. Where hops were searched, it then settled, step by step, into any lower minimum that it reaches with its electrons kept, either over less than 0.2 eV or, if that minimum is no hop away, by a way no higher than its lowest hop. Values are for the settled form unless they say otherwise. Only forms with the H on metal were searched, and a hydroxyl beside trapped electrons may lie lower. Further electrons count as the defect's if a metal within 4.2 Å of the H has a good share of them, so their trap may be a new bond beside it. Some starts at −1 moved metals or an O by 1 to 3 Å to make room for one, and how fast such a form arises is unknown. The learned potential followed up only the first round of those starts, and only where that gave a new or lower form. A formation energy has the Fermi level at the conduction edge, counts O from ½O₂ and H from ½H₂ at rest, and has Kumagai and Oba's correction for a charge's images. A level (q/q′) is the Fermi level at which those charges tie. Levels are counted from the same method's conduction edge in the perfect cell, with its atoms at rest, so a negative one is in the gap and a positive one in the band. That edge is at Γ, from a 2×2×2 mesh. Electrons that spread over more than a quarter of the atoms are the band's, and give no value. Atoms' shares and charges, lengths and harmonic wavenumbers are r²SCAN's. A free energy adds the ideal gas and three modes for each atom that comes or goes, and no other change in the film's vibrations or edges. To see whether the glass itself had relaxed, each full shell's form was undone, with any missing O put back in the best of up to 25 holes. A form one hop away wasn't, and may include such a gain. It's the end of one of the lowest few hops, and others may end lower. In, Ga and Zn count as bonded to O within 2.65, 2.35 and 2.5 Å, and to H within 2.45, 2.2 and 2.25. A bond to O is broken or made if it passes that by 0.15 Å on both sides. Coordinates are in Å from the O, the vacant site, the H or the middle of two H.", "film's_making": "The film is modelled by 8 cubic, periodic and stoichiometric cells of 168 atoms, with no surface and no hydrogen of their own. A learned potential cooled each from a melt, at 30 K/ps from 1,900 to 700 K, at no pressure. Most compositions were cooled more slowly, but those like this one then tend to crystallise. r²SCAN relaxed the cells to zero pressure, though a cube keeps a shear stress of about 1 GPa, and aged them: it put a vacancy (neutral, and +2) or a proton at each O, or a hydride beside each metal atom, relaxed, undid that and relaxed again, and kept any form that was over 0.04 eV lower with no O–O or metal–metal bond. A wider search can still find lower ones. A sputtered or ALD film isn't made so, and its structure may differ.", "known_errors": "At 34 sites r²SCAN's search was repeated with twice the effort and another seed. Of their 60 forms, 49 kept their energy within 0.05 eV. Seven came out lower, by up to 0.4 eV (about 30% of r²SCAN's gap), and four higher, by up to 0.75. Forms in five compositions were relaxed again in cells eight times as large, in r²SCAN at the lower cutoff and with no new search. Some bare vacancies then gave their electrons to the band, and fell by 0.4 to 1.5 eV (30% of r²SCAN's gap or more), so the small cell can hold forms that a film wouldn't. They were all three neutral ones whose filled level lay within 0.3 eV of the conduction edge, three of 13 from there to 0.7, and seven of nine at +1 within 0.6, but none of 13 deeper forms. With electrons kept at the defect, 39 levels moved by 0.05 eV (root mean square; 4% of that gap), and 81 formation energies by 0.06, but 20 others, in which more than five atoms move over 0.5 Å, by 0.18 (15%). At the same structures, 16 r²SCAN levels differed in VASP by 0.04 eV, and 40 formation energies by 0.07 (root mean squares; 3 and 5% of the gap). From each method's conduction edge, 29 levels lay on average 0.57 eV higher in r²SCAN than in the RPA with G₀W₀'s edge, and 0.40 higher in HSE06 (19 and 14% of G₀W₀'s gap). DD-PBE0's and HISS's differed from the RPA's by 2 and 5% of it (root mean squares), though their gaps are 17% wider. Those tests were made before starts that rearrange the film were added at −1. With about twice the starts, that form's energy then stayed within 0.05 eV at 11 of 16 sites, fell at two, by up to 0.7 eV (about half of r²SCAN's gap), and rose at three, by up to 0.5. In cells eight times as large, 20 forms with two electrons trapped beside one H were relaxed again too. Five of the nine whose filled level lay over r²SCAN's conduction edge or within 0.3 eV of it gave them to the band, but none of 11 deeper ones. With their electrons kept, their levels moved by 0.05 eV (root mean square; 3% of r²SCAN's gap). ", "lab_check": "We found no measured thermodynamic level or formation energy of this defect in an amorphous film, so those and their trends with composition are unchecked. In crystalline ZnO, r²SCAN makes H on an O site a shallow donor, as is observed. Five of hydrogen's harmonic wavenumbers in crystalline ZnO and In₂O₃ were 5.3% from measured ones in r²SCAN (root mean square, with the stretches' anharmonicity taken out), which just misses our bar of 5%. This defect's two were 8% low and 5% high. HSE06's gap of amorphous InGaZnO₄ is 21% under measured ones, and DD-PBE0's and HISS's are 8 to 9% over.", "cell": {"atoms": "In48 Zn24 O96", "side_Å": 13.05, "film's_density_g/cm³": 6.48}, "site": "cell 1, site 108 (In2Zn2), an O that was chosen at random, apart from its cell's others", "that_O_in_the_perfect_film": {"its_metals_(and_how_many_O_each_has)": "Zn at 1.96 Å (4 O), Zn at 2.04 Å (4 O), In at 2.13 Å (5 O), In at 2.20 Å (5 O)", "Bader_charge_e": -1.29, "electron's_potential_energy_over_the_mean_at_O_eV": -0.21, "atoms_within_3.5_Å_xyz": "O 0.00 0.00 0.00; Zn -1.69 0.99 -0.06; Zn 0.09 -1.12 1.71; In 0.52 -1.32 -1.59; In 1.81 1.24 -0.12; O 2.39 -0.48 -1.22; O 1.07 2.38 1.41; O 1.74 -2.12 1.34; O -1.11 2.60 -1.20; O -1.57 -2.16 1.53; O -1.57 2.23 1.48; O -1.32 -2.38 -1.58; O -3.15 -0.24 0.36; Zn -2.62 -2.03 -0.23; Zn -0.31 1.66 2.89; O -0.44 -0.22 3.35; Zn -0.36 3.44 0.49"}, "cell's_gap_eV": {"r²SCAN": 0.94, "HSE06": 1.98, "DD-PBE0": 2.62, "HISS": 2.84, "HSE06, relaxed": 2.05}, "calculated_static_permittivity_in_the_correction": 14.2, "charges": [{"charge": "+1", "starting_structures": "25", "hydrogen_is": "H on metal", "hydrogen": [{"nearest_O_Å": 2.73, "its_metals": "Zn at 1.74 Å (4 O), In at 1.89 Å (4 O)", "Bader_charge_e": -0.47}], "from_the_chosen_site_Å": 0.71, "film's_change": {"furthest_move": "Zn by 0.52 Å", "move_over_0.5_Å": "1 Zn", "bonds_broken": "1 Zn–O", "bonds_made": "1 Zn–O"}, "atoms_within_3.5_Å_xyz": "H 0.00 0.00 0.00; Zn -1.42 0.97 0.20; In 0.86 -1.33 -1.04; O 2.65 -0.45 -0.49; O -0.60 2.67 -0.69; O -0.91 -2.50 -1.06; O -2.73 -0.38 0.97; In 2.55 1.42 0.35; O -1.13 2.03 1.92; Zn -2.17 -2.11 0.31; Zn 0.62 -1.46 2.67; O -1.04 -2.22 2.07; O 1.51 2.15 1.91; O 0.33 -0.98 -3.11; Zn 0.71 2.65 -2.07; Zn 0.11 3.31 1.03", "H's_wavenumbers_cm⁻¹": [1538, 724, 518], "formation_energy_eV": {"r²SCAN": 2.89, "HSE06": 2.83, "DD-PBE0": 3.13, "HISS": 3.39, "HSE06, relaxed": 2.88}, "of_which_the_images'_correction_in_r²SCAN_eV": 0.08, "a_lower_form_one_hop_away": {"hop": "from H on metal to a hydroxyl", "barrier_in_r²SCAN_eV": 1.36, "formation_energy_eV": {"r²SCAN": 2.58, "HSE06": 2.56, "DD-PBE0": 2.87, "HISS": 3.41, "HSE06, relaxed": 2.63}}, "to_add_for_a_free_energy_eV": {"for its O, against 0.2 bar of O₂": {"100 °C": -0.39}, "for its H, against 0.05 bar of H₂": {"100 °C": 0.28}, "note": "Those two gases can't be in equilibrium together. In H₂, water sets a far lower potential for O, which wasn't calculated."}}, {"charge": "0", "starting_structures": "2, of which 2 gave electrons to the conduction band", "no_form": "r²SCAN found none here, and the hybrids weren't tried."}, {"charge": "−1", "starting_structures": "59, of which 58 gave electrons to the conduction band", "hydrogen_is": "H on metal", "hydrogen": [{"nearest_O_Å": 2.599, "its_metals": "Zn at 1.80 Å (3 O), In at 1.92 Å (4 O), Zn at 2.15 Å (4 O)", "Bader_charge_e": -0.49}], "trapped_electrons": {"of_the_highest_filled_level": "In with 4 O has 19% (and gains 0.64 e), Zn with 3 O has 16% (and gains 0.38 e)", "closest_of_those_metals": "In–Zn at 2.84 Å, against 3.54 in the perfect film"}, "from_the_chosen_site_Å": 1.76, "film's_change": {"furthest_move": "O by 0.93 Å", "move_over_0.5_Å": "2 O", "bonds_broken": "1 Zn–O", "bonds_made": "1 In–O and 1 Zn–O"}, "atoms_within_3.5_Å_xyz": "H 0.00 0.00 0.00; Zn -0.64 -1.61 0.49; In 0.99 0.90 -1.38; Zn -1.14 1.09 1.46; O -1.40 -0.75 2.06; O -2.16 1.67 -0.10; O 0.54 2.72 -0.35; O 0.91 -2.65 -0.05; O 2.81 0.52 -0.35; Zn -2.33 0.38 -1.73; O 1.37 -0.87 -2.46; O 0.28 2.01 2.40; In 2.63 -1.77 -1.05; In -0.61 -1.51 -2.95; O 1.87 -0.91 2.73; O -2.31 -2.60 0.05", "H's_wavenumbers_cm⁻¹": [1354, 826, 568], "trapped_electrons'_Kohn–Sham_level_eV": {"r²SCAN": 0.31, "HSE06": -0.08, "DD-PBE0": -0.68, "HISS": -0.46}, "formation_energy_eV": {"r²SCAN": 5.39, "HSE06": 5.17, "DD-PBE0": 4.9, "HISS": 5.37}, "of_which_the_images'_correction_in_r²SCAN_eV": 0.07, "to_add_for_a_free_energy_eV": {"for its O, against 0.2 bar of O₂": {"100 °C": -0.39}, "for its H, against 0.05 bar of H₂": {"100 °C": 0.28}, "note": "Those two gases can't be in equilibrium together. In H₂, water sets a far lower potential for O, which wasn't calculated."}}], "level_(+1/−1)_from_the_conduction_edge_eV": {"r²SCAN": 1.25, "HSE06": 1.17, "DD-PBE0": 0.88, "HISS": 0.99}, "that_level_with_the_lower_forms_one_hop_away_eV": {"r²SCAN": 1.4, "HSE06": 1.3, "DD-PBE0": 1.01, "HISS": 0.98}, "stable_charge_at_the_conduction_edge,_before_any_hop": {"r²SCAN": "+1", "HSE06": "+1", "DD-PBE0": "+1", "HISS": "+1"}, "those_methods_agree_on_it": true, "formation_energy_of_this_site's_vacancy_with_no_H,_before_any_settling_elsewhere,_by_charge_eV": {"+2": {"r²SCAN": 2.49, "HSE06": 2.67, "DD-PBE0": 3.26, "HISS": 3.74}, "0": {"r²SCAN": 3.58, "HSE06": 3.3, "DD-PBE0": 3.32, "HISS": 3.7, "HSE06, relaxed": 3.31}}, "energy_of_filling_it_from_H₂,_for_each_H,_with_electrons_at_the_conduction_edge_eV": {"from charge 0 to +1": {"r²SCAN": -0.68, "HSE06": -0.47, "DD-PBE0": -0.19, "HISS": -0.31, "HSE06, relaxed": -0.42}, "from charge +2 to +1": {"r²SCAN": 0.41, "HSE06": 0.17, "DD-PBE0": -0.13, "HISS": -0.35}}, "notes": ["At charge −1, in r²SCAN and HSE06, the highest filled level lies over the conduction edge or within 0.3 eV of it, so in a larger cell the band may take its electrons.", "At charge −1, relaxing in HSE06 led to another structure, with a move of 0.7 Å, so that has no value."], "note_on_the_runs": "A run of rough relaxations has up to four, with the time of all and the steps of the longest.", "run_times": ["rough r²SCAN relaxations of a search, in our DFT code, 27 runs (168 atoms): 58 to 1,848 s each on 4 vCPUs (AMD EPYC, Intel Xeon).", "relaxations with a learned potential, and not DFT (168 atoms): 9 s on one shared H100.", "r²SCAN relaxation and single point, in our DFT code, 3 runs (168 atoms): 184 to 442 s each on 8 vCPUs (AMD EPYC, Intel Xeon).", "single points in HSE06, DD-PBE0, HISS, with the search for lower states, in our DFT code, 2 runs (168 atoms): 41 to 57 s each on one H200.", "HSE06 relaxation and single point, in our DFT code, 2 runs (168 atoms): 24 to 25 s each on one H200.", "r²SCAN force constants by finite differences, in our DFT code, 3 runs (168 atoms): 167 to 249 s each on 8 vCPUs (AMD EPYC).", "rough r²SCAN relaxations of a search, in our DFT code (168 atoms): 74 s on 8 vCPUs (AMD EPYC).", "single points in HSE06, DD-PBE0, HISS, with the search for lower states, in our DFT code (168 atoms): 61 s on one H100.", "HSE06 relaxation and single point, in our DFT code (168 atoms): 27 s on one H100.", "the molecule O₂ in each method, in our DFT code (2 atoms): 246 s on 8 vCPUs (AMD EPYC).", "the molecule H₂ in each method, in our DFT code (2 atoms): 141 s on 8 vCPUs (AMD EPYC).", "single points in r²SCAN, HSE06, DD-PBE0, HISS, with the search for lower states, in our DFT code (168 atoms): 126 s on one H200.", "single points in HSE06, with the search for lower states, in our DFT code (168 atoms): 40 s on one H200."]}